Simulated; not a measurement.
{"formula": "AlF3", "space_group": "R-3c", "property": "point defect", "of": {"defect": "O on F's site"}, "method": {"name": "DD-RSH-CAM supercell at one k-point, with the atoms relaxed from where r²SCAN left them after a search in PBEsol, and corrected for its size, with r²SCAN's changes of energy in a larger supercell of 152 atoms", "program": "VASP 6.6.1, with our DFT code for the band gap and the permittivities, and pydefect 0.10.1 for the correction", "known_error": "Four deep acceptors' levels were 0.4 to 1.2 eV deeper than measured; those tests had no larger supercell and no relaxation in the hybrid."}, "notes": ["Charges from +1 to −1 were calculated, in a supercell of 64 atoms whose images lie 9.8 Å apart. There, at one mean-value k-point, away from Γ, VASP relaxed twelve defect structures with PBEsol, and then, with r²SCAN, the best at each charge that the defect held. A relaxation stops, often at its first step in the second functional, once it is predicted to gain under 4 meV more in the first or 8 meV in the second, and that gain is counted. One that runs out of steps may have up to 50 meV left. The size correction (after Kumagai and Oba) uses a static permittivity of 4.7 to 4.9 by axis.", "Each charge's spin was chosen in PBEsol, at a k-point that splits degenerate levels, so a higher one may be the true one. Only the nearest neighbours are listed, so longer bonds may be left out.", "In our tests on seven alkali halides, DD-RSH-CAM's gap was within 0.45 eV of the measured one in five, and 0.8 and 1.3 eV too wide in the two fluorides. So this gap may be too wide, and levels may lie nearer one edge or both than is given.", "The remaining notes are on the crystal's structure and ground state.", "The gap of a halide in r²SCAN is typically 25 to 35% too narrow, by our tests."], "structure": {"cell": {"a": 4.884, "c": 12.482}, "sites": [["Al", "6b", 0, 0, 0], ["F", "18e", 0.4136, 0, 0.25]], "relaxed_in": "r²SCAN", "starting_structure": "a measured one from the Crystallography Open Database"}, "values": {"host_band_gap_eV": 15.63, "stable_charges": [1, 0, -1], "transition_levels": [{"charges": "+1/0", "above_valence_band_eV": 5.41, "below_conduction_band_eV": 10.22}, {"charges": "0/-1", "above_valence_band_eV": 9.0, "below_conduction_band_eV": 6.63}], "capture_of_a_carrier": {"charge_before": -1, "captures": "hole", "zero_phonon_line_eV": 9.0, "relaxation_energy_eV": 2.09, "mean_phonon_energy_meV": 84, "huang_rhys_factor": 24.8, "classical_barrier_to_nonradiative_capture_eV": 5.73, "emission_peak_if_radiative_eV": 6.91, "emission_width_at_300_K_eV": 1.03}}, "ground_state": {"method": "r²SCAN", "program": "our DFT code", "energy_above_hull_meV_per_atom": 0, "magnetic_order": "none"}, "notes_on_the_results": {"notes": ["VASP then relaxed the perfect cell and three of the defect's structures in DD-RSH-CAM, on the same lattice. The perfect cell's atoms moved by up to 0.13 Å, which gained 0.80 eV, and the defect's structures were given the same moves beforehand. The valence-band top is the perfect cell's highest level, moved by r²SCAN's step from its k-point to the true top. The gap of 15.63 eV is DD-RSH-CAM's by our DFT code on r²SCAN's structure, plus the 0.14 eV by which relaxing widened it at the cell's k-point. DD-RSH-CAM's share of exact exchange falls from 100% at short range to 52% at long range, which is the inverse of the crystal's electronic permittivity, and is half way between at 0.3 Å.", "With r²SCAN, VASP also relaxed the states that are stable or nearly so in a larger supercell, of 152 atoms whose images lie 12.5 Å apart, and corrected them likewise. That changed their energies by 0.00 eV at +1, −0.01 eV at 0 and −0.01 eV at −1. DD-RSH-CAM wasn't run in that cell, and its energies at those charges are given the same changes.", "As the Fermi level rises through the gap, the defect's charge goes from +1 to 0, then −1. (+1/0) lies 5.41 eV above the valence-band top and 10.22 eV below the conduction-band bottom. (0/−1) lies 9.00 eV above the valence-band top and 6.63 eV below the conduction-band bottom.", "Counting from the valence-band top, the study from r²SCAN's energies, in HSE06's gap of 10.5 eV, has (+1/0) at 1.89 eV; (0/−1) at 5.23 eV. That puts (+1/0) 8.62 eV and (0/−1) 5.28 eV below HSE06's conduction-band bottom.", "At a charge of −1, it has 2 Al at 1.67 Å, where F had 2 Al at 1.78 Å. At a charge of 0, with one unpaired electron and 94% of the atoms' spin on one O, it has 2 Al at 1.84 Å, where F had 2 Al at 1.78 Å. At a charge of +1, with two unpaired electrons and 95% of the atoms' spin on one O, it has 2 Al at 2.06 Å and 4 F at 2.45 to 2.51 Å, where F had 2 Al at 1.78 Å and 4 F at 2.49 to 2.53 Å.", "The defect's own relaxation in DD-RSH-CAM gained 0.13 eV at +1, 0.01 eV at 0 and 0.01 eV at −1.", "At a charge of −1 the defect can capture a hole from the valence-band top, which frees 9.00 eV. The atoms then move, by 1.7 amu^½ Å in mass-weighted distance, and give 2.09 eV to phonons, so the emission peaks at 6.91 eV. Of that relaxation, 0.72 eV is the correction for the cell's size, mostly for the ions' polarisation beyond it. The motion and its forces are only those within the cell. By the forces that set off that motion, the phonons' mean energy is 84 meV, and so the Huang–Rhys factor is 25. That makes the band 0.99 eV wide at half its height in the cold, and 1.03 eV at 300 K. The two states' parabolas cross 5.7 eV up, which is the classical barrier to capture without light. Any error in DD-RSH-CAM's gap passes into these energies. Stiff modes rule the phonons' mean energy, so the Huang–Rhys factor is a lower bound. This hybrid's light wasn't checked against measurement."]}, "run_times": {"this_property": ["Our DFT code, r²SCAN DFPT permittivity and Born charges with their ground state (8 atoms, 5×5×5 k-mesh, 5×5×5 k-mesh for the density and further k-points of its own for the field's response): 6 s on 4 vCPUs (AMD EPYC).", "Our DFT code, RPA@r²SCAN dielectric matrix at one q-point with its ground state (8 atoms, 9 k-points, 772 empty bands, 150 eV screening cutoff): 7 s on 4 vCPUs (AMD EPYC).", "Our DFT code, DD-RSH-CAM single point (8 atoms, 4×4×4 k-mesh): 6 s on 16 vCPUs (AMD EPYC).", "Our DFT code, DD-RSH-CAM's screened stand-in single point with band energies (8 atoms, 4×4×4 k-mesh, bands at 1 k-point): 11 s on 16 vCPUs (AMD EPYC).", "Our DFT code, r²SCAN single point (8 atoms, 5×5×5 k-mesh): 4 s on 4 vCPUs (AMD EPYC).", "Our DFT code, HSE06 single point with band energies (8 atoms, 4×4×4 k-mesh, bands at 1 k-point): 8 s on 16 vCPUs (AMD EPYC).", "Our DFT code, r²SCAN single point with band energies (8 atoms, 6×6×6 k-mesh, bands at 4 k-points): 4 s on 4 vCPUs (AMD EPYC).", "Our DFT code, r²SCAN DFPT Γ-point phonons, permittivity and Born charges with their ground state (8 atoms, 5×5×5 k-mesh, 5×5×5 k-mesh for the density and further k-points of its own for the field's response): 8 s on 16 vCPUs (AMD EPYC).", "pydefect, finite-size charge corrections, 16 runs: 2 to 3 s each on 4 vCPUs, summing to 33 s.", "Its runs, timed or not, include those on the perfect crystal, and the semilocal search for the defect's structures."]}}